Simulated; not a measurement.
{"formula": "TlYTe2O8", "space_group": "C2/c", "property": "relaxed structure and formation energy", "method": {"name": "r²SCAN", "program": "our DFT code", "known_error": "On oxides and halides in our tests, it missed measured formation enthalpies by 0.07 eV per atom and volumes by 1% on average. Its competing phases and elements may have used any of our builds. Put on one zero, their energies agreed within 0.13 meV per atom in nine of ten, but about one magnetic run in fifty ended in another state."}, "notes": ["A learned potential took the relaxation's first steps, and DFT finished it. No distortion of lower symmetry was looked for, except any that an order of spins or orbitals brings, so the crystal may be unstable against one.", "The values with spin–orbit coupling rest on a further run, with no atom moved. All the others leave it out. In our tests on six compounds, our DFT code and VASP differed by 0.01 eV per atom on average in the coupling's effect on the formation energy.", "The hull is built from a list of measured and predicted phases of these elements, in the same method. Most of those were relaxed by a learned potential and then loosely by DFT, which in a few left the potential's cell as it was.", "In our tests the cohesive energies of 22 transition metals missed by 0.4 eV per atom on average, and a compound carries its elements' errors in proportion.", "Without spin–orbit coupling, which lowers free atoms of Tl, Pb, Bi and Po, the cohesive energy is too high.", "A label such as O1 counts that element's sites, in the structure's order.", "Our list of phases has no other structure of this formula, so none was compared.", "The gap in r²SCAN is typically 20 to 30% too narrow, by our tests."], "values": {"formation_energy_eV_per_atom": -1.671, "energy_above_hull_meV_per_atom": 3, "cohesive_energy_eV_per_atom": 4.46, "band_gap_eV": 2.31, "gap_is_direct": false, "least_direct_gap_eV": 2.6, "density_g_per_cm3": 7.02, "volume_Å3_per_atom": 13.34, "magnetic_order": "none", "formation_energy_with_spin_orbit_eV_per_atom": -1.644, "band_gap_with_spin_orbit_eV": 2.31, "least_direct_gap_with_spin_orbit_eV": 2.59, "dimensions_of_bonding": 3, "is_polar": false, "nearest_neighbours_Å": {"Te–O": 1.84, "Y–O": 2.2, "Tl–O": 2.82}, "neighbours": {"Tl": "10 O at 2.82 to 3.03 Å [2 more O at 3.46 Å]", "Y": "8 O (6 at 2.20 to 2.39 and 2 at 2.83 Å)", "Te": "6 O at 1.84 to 2.06 Å [TeO₆ octahedron, uneven bonds, angles 76 to 104°]", "O1": "2 Te at 1.97 and 2.06 Å (104° apart), 1 Y at 2.39 Å and 1 Tl at 3.03 Å", "O2": "1 Te at 1.84 Å, 1 Y at 2.20 Å and 1 Tl at 2.82 Å", "O3": "2 Te at 1.97 Å (134° apart) and 2 Tl at 2.89 and 2.96 Å", "O4": "1 Te at 1.86 Å, 2 Y at 2.32 and 2.83 Å and 1 Tl at 3.00 Å"}, "shortest_distances_of_other_pairs_Å": {"Tl–Y": 3.63}, "lowest_mixture_of_other_formulas": [{"formula": "TlTe2O6", "space_group": "C2/m", "share_of_atoms": 0.5, "formation_energy_eV_per_atom": -1.019, "structure_is_by_analogy": true}, {"formula": "Y2TeO6", "space_group": "P2_12_12_1", "share_of_atoms": 0.375, "formation_energy_eV_per_atom": -2.789, "structure_is_from": "the Materials Project"}, {"formula": "Tl2TeO6", "space_group": "P321", "share_of_atoms": 0.125, "formation_energy_eV_per_atom": -0.948, "structure_is_from": "the Materials Project"}], "energy_above_that_mixture_meV_per_atom": 3}, "structure": {"cell": {"a": 10.619, "b": 10.744, "c": 7.252, "beta": 129.3}, "sites": [["Tl", "4e", 0, 0.1991, 0.25], ["Y", "4e", 0, 0.7859, 0.25], ["Te", "8f", 0.1918, 0.4887, 0.6987], ["O", "8f", 0.0224, 0.3919, 0.9673], ["O", "8f", 0.1268, 0.0825, 0.6849], ["O", "8f", 0.182, 0.4288, 0.4325], ["O", "8f", 0.224, 0.1609, 0.1362]], "relaxed_in": "r²SCAN", "before_relaxation": {"source": "a guess, made by putting other elements into another crystal's structure, and relaxing or resizing it with learned potentials", "space_group": "C2/c", "cell": {"a": 10.634, "b": 10.748, "c": 7.266, "beta": 129.38}, "sites": [["Tl", "4e", 0, 0.1999, 0.25], ["Y", "4e", 0, 0.7847, 0.25], ["Te", "8f", 0.1927, 0.4886, 0.7004], ["O", "8f", 0.0223, 0.3917, 0.9672], ["O", "8f", 0.1255, 0.0832, 0.6836], ["O", "8f", 0.1822, 0.4279, 0.4332], ["O", "8f", 0.2239, 0.1621, 0.1353]]}}, "notes_on_the_results": {"notes": ["Through its 10 O, Tl shares faces with 2 Y, edges with 2 Tl and 8 Te, and corners with 2 Y. Through its 8 O, Y shares faces with 2 Tl, edges with 2 Y and 2 Te, and corners with 2 Tl and 6 Te. Through its 6 O, Te shares edges with 4 Tl, 1 Y and 1 Te, and corners with 3 Y and 2 Te (Te–O–Te 134°).", "The formation energy is relative to hcp Tl, hcp Y (ferromagnetic in r²SCAN, unlike the real metal; the moments lower that metal by about 40 meV per Y atom), trigonal Te and O₂ molecules.", "The relaxed crystal is itself among the listed phases, one built by analogy with a form of TlYW₂O₈.", "No moments survive from a start with parallel spins.", "The band gap is indirect, from the zone-boundary point k = (0, 1, 0) to Γ. The least direct gap lies at a point near k = (0.58, 0, 0.2). Here k is in the reciprocal axes of the conventional cell."]}, "run_times": {"relaxation_and_ground_state": ["The learned potential PET-MAD, first guess at the structure, which DFT may not use (24 atoms): 9 s on 4 vCPUs (AMD EPYC).", "Our DFT code, r²SCAN single point, 2 runs (24 atoms): 17 s (3×3×3 k-mesh) and 37 s (32 k-points, spin-polarised) on 4 vCPUs (Intel Xeon).", "Our DFT code, r²SCAN single point (24 atoms, 5×5×5 k-mesh): 20 s on 16 vCPUs (Intel Xeon).", "Our DFT code, r²SCAN relaxation (24 atoms, 32 k-points, 6 steps): 14 s on 16 vCPUs (Intel Xeon).", "Our DFT code, r²SCAN single point with band energies, 2 runs (24 atoms, 32 k-points): 9 s (bands at 21 k-points) and 41 s (bands at 74 k-points) on 16 vCPUs (Intel Xeon).", "Our DFT code, r²SCAN+SOC single point with band energies (24 atoms, 3×3×3 k-mesh, bands at 14 k-points): 17 s on 16 vCPUs (Intel Xeon).", "Together these used 31 vCPU-minutes."]}}